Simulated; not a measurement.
{"formula": "Li3Bi", "space_group": "Fm-3m", "property": "large polarons", "method": {"name": "r²SCAN, by Fröhlich's model and Feynman's solution of it, from the band masses, the Born charges and the vibrations at Γ", "program": "dft", "known_error": "In our tests on six simple semiconductors and halides, the electrons' coupling lay within 20% of the value that follows from measurements in five (listed by Devreese, arXiv:cond-mat/0004497) and was half of it in CuCl (whose measured phonon we took from memory), and holes, edges of d or f bands and compounds of Pb, Bi or Po weren't tested."}, "notes": ["Spin–orbit coupling is left out. Where an edge is made of the levels of Bi, other than s levels, it can change that carrier's mass severalfold, and the other values change with the mass.", "Masses are in electron masses, at the polar phonons' energy from each band edge, and α is the Fröhlich coupling. The model leaves out short-range forces, which can trap a carrier whatever its α.", "Here k is in the reciprocal vectors of the cell that is given.", "The remaining notes are on the crystal's structure and ground state.", "A real form can lie above another if it is made at high pressure or temperature. DFT can also misrank two forms, as r²SCAN puts rutile above anatase, and hcp Co above bcc.", "Without spin–orbit coupling, the gap in r²SCAN of a compound of Pb, Bi or Po can be far wider than the real one, as it is in PbTe and Bi₂Te₃.", "With spin–orbit coupling a gap in r²SCAN is usually too narrow, so it needn't be nearer the real one than the gap without."], "caution": "Some of these results are doubtful; see the notes after them.", "values": {"electron_frohlich_coupling": 0.682, "electron_polaron_binding_meV": 20, "electron_polaron_mass_m_e": 0.38, "hole_frohlich_coupling": null, "hole_polaron_binding_meV": null, "hole_polaron_mass_m_e": null, "mean_longitudinal_polar_phonon_meV": 29}, "structure": {"cell": {"a": 6.701}, "sites": [["Li", "4a", 0, 0, 0], ["Li", "8c", 0.25, 0.25, 0.25], ["Bi", "4b", 0.5, 0.5, 0.5]], "relaxed_in": "r²SCAN", "starting_structure": "a calculated one from the Materials Project"}, "ground_state": {"method": "r²SCAN", "program": "dft", "energy_above_hull_meV_per_atom": 7, "magnetic_order": "none"}, "notes_on_the_results": {"notes": ["ε∞ is 10.68 and ε₀ is 25.0, and 1/ε∞ − 1/ε₀, as a mean over directions, is 0.0537. The longitudinal polar modes that screen most lie at about 29 meV.", "Electrons, at X: the conductivity mass is 0.33, and α uses ⟨√m⟩² = 0.35. Summed over the polar modes, α is 0.68, and with a mean phonon of 29 meV the length √(ħ/2mω) is 19.2 Å. The polaron is bound by 20.3 meV, and its mass is 0.38.", "Holes, at a point near k = (0.14, 0.14, 0): the conductivity mass is 0.25, and α uses ⟨√m⟩² = 0.34. Summed over the polar modes, α is 0.68, and with a mean phonon of 29 meV the length √(ħ/2mω) is 19.4 Å. The polaron is bound by 20.1 meV, and its mass is 0.29. With the band's anisotropy, the coupling is taken to add to the polaron's mass as α = 0.97 would in a round band. By direction and band, the masses run from about 0.11 to 2.0 or more, so one mass stands for them only roughly. None of these numbers for the holes counts as a value, since in r²SCAN another valley at Γ, or a flat stretch of the band, lies within 0.05 eV of their edge, and the model leaves that out.", "With so narrow a calculated gap, ε∞ and a light band's mass can be far off, and the polarons' values with them.", "Spin–orbit coupling more than halves the gap in r²SCAN, so these values, which leave it out, may be far off.", "The remaining notes are on the crystal's structure and ground state.", "The crystal lies 7 meV per atom above another structure of this formula, one from the Materials Project in space group P6_3/mmc."]}, "run_times": {"this_property": ["r²SCAN DFPT Γ-point phonons, permittivity and Born charges with their ground state (4 atoms, 6×6×6 k-mesh, 8×8×8 k-mesh for the density and further k-points of its own for the field's response): 19 s on 4 vCPUs (Intel Xeon).", "r²SCAN DFPT Γ-point phonons with their ground state (4 atoms, 9×9×9 k-mesh): 7 s on 16 vCPUs (AMD EPYC).", "r²SCAN single point with band energies, 5 runs (4 atoms, 7×7×7 k-mesh): from 3 s (bands at 1 k-point) to 4 s (bands at 99 k-points) on 4 vCPUs (Intel Xeon), summing to 17 s.", "Together these used 4.3 vCPU-minutes."]}}